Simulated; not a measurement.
{"formula": "Y4GeCSb", "space_group": "Cmcm", "property": "electric field gradients and quadrupole couplings", "method": {"name": "r²SCAN", "program": "dft", "known_error": "In our tests on 74 crystals, 83 quadrupole couplings of various elements lay typically 10% from the measured ones, and within 25% four times in five, though small ones can be far off."}, "notes": ["The gradients are for atoms at rest. Vzz is the tensor's principal value of largest size. A coupling is the size of eQVzz/h, for the isotope's tabulated quadrupole moment Q (Stone, IAEA, INDC(NDS)-0833, 2021). A site's number counts its element's sites in the structure's order.", "Spin–orbit coupling is left out, which can move the gradients at and beside Sb. In our tests it moved some heavy elements' by next to nothing, and Bi's in Bi₂Se₃ by over half."], "caution": "Some of these results are doubtful; see the notes after them.", "values": {"sites": {"Y1": {"Vzz_1e21_V_per_m2": -13.6, "asymmetry": 0.15}, "Y2": {"Vzz_1e21_V_per_m2": -13.5, "asymmetry": 0.16}, "Y3": {"Vzz_1e21_V_per_m2": -25.9, "asymmetry": 0.16}, "Ge": {"Vzz_1e21_V_per_m2": -5.66, "asymmetry": 0.04, "isotope": "73Ge", "quadrupole_coupling_size_MHz": 26.8, "highest_NQR_line_MHz": 4.47}, "C": {"Vzz_1e21_V_per_m2": 0.97, "asymmetry": 0.0}, "Sb": {"Vzz_1e21_V_per_m2": -10.1, "asymmetry": 0.12, "Vzz_axis": "along b (towards a neighbouring Y)", "isotope": "121Sb", "quadrupole_coupling_size_MHz": 133, "highest_NQR_line_MHz": 39.6}}}, "structure": {"cell": {"a": 6.702, "b": 15.412, "c": 6.713}, "sites": [["Y", "4c", 0, 0.0824, 0.25], ["Y", "4c", 0, 0.4087, 0.25], ["Y", "8d", 0.25, 0.25, 0], ["Ge", "4c", 0, 0.8865, 0.25], ["C", "4c", 0, 0.2471, 0.25], ["Sb", "4c", 0, 0.6071, 0.25]], "relaxed_in": "r²SCAN", "starting_structure": "a calculated one from the Alexandria database"}, "ground_state": {"method": "r²SCAN", "program": "dft", "energy_above_hull_meV_per_atom": 36, "magnetic_order": "none"}, "notes_on_the_results": {"notes": ["By Löwdin's projections, Sb's p orbital along the axis of Vzz holds 1.36 electrons, and the two across it 1.31 each on average. These counts move charge from anions to cations, so they compare only between sites with like neighbours, and to about 0.03 electron. In our tests an imbalance of under 0.2 electron followed the gradient poorly.", "At Y1, Y2, Y3, Ge and C, a coarser mesh of k-points may change the gradient by up to a quarter, or by 0.04 × 10²¹ V/m² where it is small."]}, "run_times": {"this_property": ["r²SCAN single point with electric field gradients, 2 runs (14 atoms): 11 s (288 k-points) and 16 s (640 k-points) on 16 vCPUs (AMD EPYC).", "r²SCAN single point (14 atoms, 288 k-points): 21 s on 16 vCPUs (AMD EPYC).", "Together these used 13 vCPU-minutes."]}}